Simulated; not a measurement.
{"title": "Diffusion of H through Nb₂N, as an interstitial", "series": ["H in conducting nitrides, between the sites", "Light impurities in Nb₂N, between the sites"], "method": "Plane-wave PAW DFT in VASP 6.6.1, in a neutral periodic cell of the ideal crystal, of fixed size, with no spin–orbit coupling. The supercells have no spin, though PBEsol tested the guest's main structures for a moment. The learned potentials PET-OMat-S 1.0 and PET-MAD-S 1.6 proposed structures and shaped the optimiser's steps, and give none of the values. r²SCAN relaxed them with quicker settings: a coarse 2×2×2 k-mesh, a smearing of 0.2 eV, a cutoff of 400 eV, and softer PAW datasets, some with fewer semicore shells. Those also gave the guest's force constants, by central differences with the host held still. Its final energies are single points at 500 eV, with the recommended or harder datasets, on a 5×5×5 mesh in the coarse mesh's density (Harris's energy), extrapolated from a smearing of 0.1 eV to none. For those each structure was given any symmetry that it had within 0.1 Å, and stretched to those datasets' lattice, which was relaxed at 800 eV. r²SCAN+rVV10, PBEsol and RPBE gave single points at those structures on the coarse mesh, stretched to each one's own lattice (for r²SCAN+rVV10 only to first order, by the pressure), and take r²SCAN's correction for the mesh and its force constants. Each relaxed its own gases and elements.", "search": "Between them the potentials found 20 forms and tried 82 paths. r²SCAN's runs on those that could matter numbered 10 for single points, 2 for relaxations and 2 for searches for saddles. Each new saddle that converged was followed down to its ends. Twenty random cases were searched again, harder and from another seed but with the same potentials. They gave no path that was over 0.02 eV (1%) lower. The guest may push out a host atom that stays near, but the crystal has no other defect. In a real film, grain boundaries are often much faster than the lattice.", "definitions": "A migration barrier is the highest saddle of the lowest path found on which the guest can travel without end in those directions, over its lowest form. Directions are on the conventional cell's three axes. The diffusivity is a lone interstitial's, from harmonic transition-state theory for each hop found, summed over the crystal's network of them. It counts only the guest's own vibrations, and leaves out the host's, tunnelling, recrossing, expansion, melting and changes of phase. The theory fails where a barrier is under a few kT, and an error of 0.1 eV is 0.75 decades at 400 °C. The activation energy and D₀ are those of the tangent to ln D against 1/kT. The permeability is the interstitials' steady flux times a film's thickness, with 1 bar of each named gas on one side and no guest on the other. It assumes a dilute solution, surfaces in equilibrium with the gases, and that no compound of the guest forms, so under a reactive gas it's only a coefficient, to be scaled down to the guest's real activity. A relaxation volume is the defect's swelling of the crystal at a fixed shape: the rise in the cell's pressure times its volume, over the bulk modulus for an even scaling of the perfect crystal. A free crystal's can differ much where the crystal is anisotropic or its atoms shift under pressure, and a small one even in sign. The strain energy is roughly what the even swelling would release, and hasn't been taken off.", "known_errors": "The main method was set against measurements of hydrogen in compounds: 1 of its activation energies was off by 22% (0.10 eV too high). That had too few cases for a verdict. Any other quantity here is unchecked. In tests, a still finer mesh moved barriers by up to 0.04 eV (3%) in eight cases, harder datasets at 600 eV by up to 0.01 eV (1%) in six, and a self-consistent density by as much in five. The fine mesh's own correction can be 0.2 eV (about 10%), so the path that the coarse one chose may not be quite the lowest. The cell's size wasn't tested. Relaxation volumes come from the coarse mesh, and were up to 12% off for five interstitials, and probably about 20% for copper's vacancy, though one doubtful test gave 50%. A hop that seemed to lie well under the highest had only one single point, which can miss its top.", "host": {"name": "Nb₂N", "structure": "ε-Fe₂N type, a hexagonal metal with half its octahedral holes filled", "space_group": "P-31m (162)", "r²SCAN lattice constants, Å": [5.302, 5.302, 4.974], "r²SCAN bulk modulus, under a uniform stretch with no relaxation, GPa": 272, "supercell": "108 sites, about 12 Å or more from their images", "formation energy, eV per atom": {"r²SCAN": -1.06, "r²SCAN+rVV10": -1.11, "PBEsol": -1.08, "RPBE": -0.82}, "r²SCAN mean Bader charges, e": {"Nb": 0.87, "N": -1.75}}, "traps": "In r²SCAN, the N vacancy binds this guest by 0.61 eV. In r²SCAN, the Nb vacancy binds this guest by 0.42 eV. Such traps lower the effective diffusivity, but not the steady permeation by interstitials.", "values": {"migration barrier within the (0 0 1) plane, eV": {"static": {"r²SCAN": 0.52, "r²SCAN+rVV10": 0.54, "PBEsol": 0.61, "RPBE": 0.51}, "with zero-point energies": {"r²SCAN": 0.59, "r²SCAN+rVV10": 0.61, "PBEsol": 0.68, "RPBE": 0.58}}, "migration barrier in all three dimensions, eV": {"static": {"r²SCAN": 0.95, "r²SCAN+rVV10": 0.97, "PBEsol": 1.04, "RPBE": 0.93}, "with zero-point energies": {"r²SCAN": 1.02, "r²SCAN+rVV10": 1.04, "PBEsol": 1.11, "RPBE": 1.01}}, "agreement": "r²SCAN, r²SCAN+rVV10, PBEsol and RPBE put the lowest static barrier from 0.51 to 0.61 eV, a spread of 19% of r²SCAN's value.", "diffusivity in the fastest direction": {"direction, in r²SCAN at 400 °C": "within the (0 0 1) plane", "log₁₀ D, with D in m²/s": {"100 °C": {"r²SCAN": -14.2, "r²SCAN+rVV10": -14.5, "PBEsol": -15.3, "RPBE": -14.0}, "400 °C": {"r²SCAN": -10.7, "r²SCAN+rVV10": -10.8, "PBEsol": -11.3, "RPBE": -10.5}, "800 °C": {"r²SCAN": -9.1, "r²SCAN+rVV10": -9.2, "PBEsol": -9.5, "RPBE": -9.0}}, "activation energy at 400 °C, eV": {"r²SCAN": 0.57, "r²SCAN+rVV10": 0.6, "PBEsol": 0.66, "RPBE": 0.56}, "log₁₀ D₀ at 400 °C, with D₀ in m²/s": {"r²SCAN": -6.4, "r²SCAN+rVV10": -6.4, "PBEsol": -6.4, "RPBE": -6.3}}, "diffusivity in the slowest direction": {"direction, in r²SCAN at 400 °C": "along [0 0 1]", "log₁₀ D, with D in m²/s": {"100 °C": {"r²SCAN": -19.6, "r²SCAN+rVV10": -19.9, "PBEsol": -20.7, "RPBE": -19.3}, "400 °C": {"r²SCAN": -13.5, "r²SCAN+rVV10": -13.6, "PBEsol": -14.1, "RPBE": -13.3}, "800 °C": {"r²SCAN": -10.7, "r²SCAN+rVV10": -10.8, "PBEsol": -11.1, "RPBE": -10.6}}, "activation energy at 400 °C, eV": {"r²SCAN": 1.01, "r²SCAN+rVV10": 1.03, "PBEsol": 1.09, "RPBE": 0.99}, "log₁₀ D₀ at 400 °C, with D₀ in m²/s": {"r²SCAN": -5.9, "r²SCAN+rVV10": -5.9, "PBEsol": -5.9, "RPBE": -5.9}}, "r²SCAN's diffusivity of deuterium over that of H": {"100 °C": 1.42, "400 °C": 0.95, "800 °C": 0.81}, "log₁₀ of the permeability in the fastest direction, in atoms m⁻¹ s⁻¹": {"under H₂": {"100 °C": {"r²SCAN": 11.8, "r²SCAN+rVV10": 12.3, "PBEsol": 13.3, "RPBE": 9.8}, "400 °C": {"r²SCAN": 14.9, "r²SCAN+rVV10": 15.2, "PBEsol": 15.7, "RPBE": 13.8}, "800 °C": {"r²SCAN": 16.4, "r²SCAN+rVV10": 16.5, "PBEsol": 16.9, "RPBE": 15.6}}}}, "the lowest form, in r²SCAN": {"form": "The guest lies 2.18 Å from the nearest site, which is one of Nb.", "guest's nearest atoms' distances, Å": {"Nb": [2.19, 2.19, 2.19, 2.19, 2.19, 2.19], "N": [2.53, 2.53]}, "guest's Bader charge, e": -0.63, "guest's Bader volume, Å³": 4.8, "quanta of the guest's vibrations, meV": [74, 74, 143], "relaxation volume, Å³": 0.8, "strain energy of the fixed cell, eV": 0.0, "atoms around the guest (x y z from it, Å)": "Nb 0.89 -1.54 1.27; Nb -1.78 0.00 1.27; Nb -0.89 -1.54 -1.27; Nb 0.89 1.54 1.27; Nb 1.78 0.00 -1.27; Nb -0.89 1.54 -1.27; N 0.00 0.00 -2.53; N 0.00 0.00 2.53; N 2.67 1.54 0.00; N 0.00 3.08 0.00; N 0.00 -3.08 0.00; N -2.67 -1.54 0.00; N 2.67 -1.54 0.00; N -2.67 1.54 0.00"}, "the highest saddle for travel within the (0 0 1) plane, in r²SCAN": {"on a hop in which": "the guest moves 1.77 Å", "form": "The guest lies 1.67 Å from the nearest site, which is one of Nb.", "guest's nearest atoms' distances, Å": {"Nb": [1.81, 1.83, 1.9], "N": [2.31]}, "guest's Bader charge, e": -0.61, "guest's Bader volume, Å³": 4.4, "quanta of the guest's vibrations across the path, meV": [190, 237], "relaxation volume, Å³": 2.4, "strain energy of the fixed cell, eV": 0.0, "atoms around the guest (x y z from it, Å)": "Nb 1.48 -0.48 -0.92; Nb -0.45 -0.50 1.70; Nb -1.32 1.06 -0.86; N -2.22 -0.50 0.39; N 0.47 1.07 -2.13; Nb -1.31 -2.04 -0.85; Nb 2.24 1.05 1.63; N 0.47 -2.03 -2.12; Nb 1.36 2.60 -0.85; Nb -0.42 2.61 1.65; N 0.47 1.06 2.91; N 3.16 -0.49 0.40; Nb 2.23 -2.03 1.62; Nb -0.42 -0.49 -3.38"}, "the highest saddle for travel in all three dimensions, in r²SCAN": {"on a hop in which": "the guest moves 2.77 Å", "form": "The guest lies 1.75 Å from the nearest site, which is one of Nb.", "guest's nearest atoms' distances, Å": {"Nb": [1.81, 1.81, 1.96, 2.24], "N": [2.13, 2.13, 2.28]}, "guest's Bader charge, e": -0.57, "guest's Bader volume, Å³": 4.0, "quanta of the guest's vibrations across the path, meV": [193, 242], "relaxation volume, Å³": 2.4, "strain energy of the fixed cell, eV": 0.0, "atoms around the guest (x y z from it, Å)": "Nb -0.79 -1.59 0.32; Nb -0.79 1.59 0.32; Nb 1.94 0.00 0.29; N 1.04 1.58 -0.98; N 1.04 -1.58 -0.98; Nb 0.14 0.00 -2.23; N -1.66 0.00 1.56; Nb 0.12 0.00 2.81; Nb -3.43 0.00 0.31"}, "path": {"about": "These hops can be repeated without end, with any steps between forms that differ by under 0.35 Å, which are taken to have no barrier and aren't listed. Energies here are r²SCAN's with the quicker settings, which can be 0.1 eV or more off, over form A, which is the lowest. A form with no energy wasn't fully relaxed in DFT, and its shape may be a learned potential's. A is in none of these hops, so the barrier includes their forms' height over it, and reaching them from A may cost more.", "forms": {"A": {"energy, eV": 0.0, "form": "The guest lies 2.18 Å from the nearest site, which is one of Nb.", "guest's nearest atoms' distances, Å": {"Nb": [2.19, 2.19, 2.19, 2.19, 2.19, 2.19], "N": [2.53, 2.53]}}, "B": {"energy, eV": 0.03, "form": "The guest lies 2.17 Å from the nearest site, which is one of Nb.", "guest's nearest atoms' distances, Å": {"Nb": [2.18, 2.18, 2.18, 2.18, 2.18, 2.18], "N": [2.53, 2.53]}}, "C": {"energy, eV": null, "form": "The guest lies 1.7 Å from the nearest site, which is one of Nb.", "guest's nearest atoms' distances, Å": {"Nb": [1.84, 1.89, 2.02, 2.02], "N": [2.13]}}}, "hops": [{"from": "B", "to": "C", "in which": "the guest moves 1.77 Å", "top, eV": 0.52}, {"from": "C", "to": "B", "in which": "the guest moves 1.77 Å", "top, eV": 0.52}]}, "run_times": ["a perfect crystal, relaxed in r²SCAN in VASP, 3 runs (1 to 9 atoms): 56 to 1,319 s each on 32 vCPUs (AMD EPYC, Intel Xeon).", "a perfect crystal, relaxed in PBEsol in VASP, 2 runs (1 to 9 atoms): 43 to 867 s each on 32 vCPUs (AMD EPYC).", "a perfect crystal, relaxed in RPBE in VASP, 2 runs (1 to 9 atoms): 41 to 990 s each on 32 vCPUs (AMD EPYC).", "a perfect crystal, relaxed in r²SCAN+rVV10 in VASP, 2 runs (1 to 9 atoms): 102 to 2,214 s each on 32 vCPUs (AMD EPYC, Intel Xeon).", "a reference gas, relaxed in r²SCAN in VASP, with its vibrations, 2 runs (2 atoms): 197 to 351 s each on 16 vCPUs (AMD EPYC).", "a reference gas, relaxed in PBEsol in VASP, with its vibrations, 2 runs (2 atoms): 131 to 195 s each on 16 vCPUs (AMD EPYC).", "a reference gas, relaxed in RPBE in VASP, with its vibrations, 2 runs (2 atoms): 90 to 185 s each on 16 vCPUs (AMD EPYC).", "a reference gas, relaxed in r²SCAN+rVV10 in VASP, with its vibrations, 2 runs (2 atoms): 550 to 1,448 s each on 16 vCPUs (AMD EPYC).", "single points in r²SCAN and r²SCAN+rVV10 in VASP, with Bader charges by critic2, and r²SCAN's levels on the fine mesh, 5 runs (108 to 109 atoms): 3,669 to 22,084 s each on 32 vCPUs (AMD EPYC, Intel Xeon).", "a PBEsol single point in VASP, on the coarse mesh, 5 runs (108 to 109 atoms): 798 to 1,253 s each on 16 vCPUs (AMD EPYC, Intel Xeon).", "a RPBE single point in VASP, on the coarse mesh, 5 runs (108 to 109 atoms): 891 to 1,717 s each on 16 vCPUs (AMD EPYC, Intel Xeon).", "a search for forms and paths with the learned potential PET-OMat-S 1.0, which only proposes structures (109 atoms): 1,104 s on 8 vCPUs (AMD EPYC).", "a search for forms and paths with the learned potential PET-MAD-S 1.6, which only proposes structures (109 atoms): 1,192 s on 8 vCPUs (AMD EPYC).", "the choice of the next runs, with any further paths from the learned potential PET-OMat-S 1.0, 3 runs: 2 to 4 s each on 4 vCPUs (AMD EPYC, Intel Xeon).", "a r²SCAN single point in VASP, to screen a proposed structure, 10 runs (109 atoms): 639 to 1,282 s each on 16 vCPUs (AMD EPYC, Intel Xeon).", "a r²SCAN relaxation in VASP, with the guest's force constants, 2 runs (109 atoms): 2,032 to 2,090 s each on 32 vCPUs (AMD EPYC, Intel Xeon).", "a r²SCAN search for a saddle in VASP, with the guest's force constants and a descent to its ends, 2 runs (109 atoms): 6,569 to 7,315 s each on 32 vCPUs (AMD EPYC, Intel Xeon).", "PBEsol single points in VASP, with and without spin, 2 runs (109 atoms): 1,777 to 1,881 s each on 16 vCPUs (AMD EPYC)."]}